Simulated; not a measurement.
{"formula": "Cu6TaVSe8", "space_group": "P-4m2", "property": "piezoelectric response", "method": {"name": "r²SCAN, from the Berry phases and stresses of strained cells, the Born charges and the vibrations at Γ, at 0 K", "program": "dft", "known_error": "In our tests of r²SCAN on three crystals like wurtzite, d₃₃ was 2 to 20% from the measured one, and a soft crystal's coefficients, or those whose electrons' and atoms' parts largely cancel, can be much further off."}, "notes": ["The coefficients are the independent ones of one domain, in Voigt's notation, with x along a and y in the plane of a and b. e is for a held strain, and d for a free crystal. Both change sign in the inverted crystal.", "The values leave out spin–orbit coupling.", "The remaining notes are on the crystal's structure and ground state.", "r²SCAN puts Cu's and Ag's filled d levels too high, so such a compound's gap is typically 0.6 to 1.1 eV too narrow, and can close."], "values": {"largest_longitudinal_e_C_per_m2": 0.14, "largest_longitudinal_d_pC_per_N": 3.4, "largest_shear_d_pC_per_N": 6.0, "size_of_hydrostatic_d_pC_per_N": 0.0, "largest_longitudinal_g_mV_m_per_N": 51.3, "largest_thickness_coupling_k2_percent": 0.4, "largest_shear_thickness_coupling_k2_percent": 1.1, "largest_clamped_film_e31f_C_per_m2": 0.15, "largest_harvesting_figure_GPa": 0.33, "e_C_per_m2": {"e15": -0.12, "e31": -0.12}, "d_pC_per_N": {"d15": -5.9, "d31": -3.0}, "elastic_constants_GPa": {"C11": 69.6, "C12": 28.8, "C13": 18.3, "C33": 80.2, "C44": 20.2, "C66": 30.8}}, "structure": {"cell": {"a": 7.95, "c": 5.623}, "sites": [["Cu", "1a", 0, 0, 0], ["Cu", "1b", 0.5, 0.5, 0], ["Cu", "4i", 0.2479, 0.2479, 0.5], ["Ta", "1c", 0.5, 0.5, 0.5], ["V", "1d", 0, 0, 0.5], ["Se", "4j", 0.2406, 0, 0.2583], ["Se", "4k", 0.2486, 0.5, 0.2498]], "relaxed_in": "r²SCAN", "starting_structure": "a calculated one from the Materials Project"}, "ground_state": {"method": "r²SCAN", "program": "dft", "energy_above_hull_meV_per_atom": 0, "magnetic_order": "none"}, "notes_on_the_results": {"notes": ["The longitudinal e is largest in size along (x, y, z) = (0.82, 0.00, 0.58), at −0.14 C/m². Of that, +0.10 comes from the electrons with the atoms held, and −0.24 from the atoms' shifts.", "A plate's most nearly longitudinal thickness vibration has a coupling k² of up to 0.4%, with the plate's normal along (x, y, z) = (0.82, 0.00, 0.58). Along it, the static permittivity with the cell held is 7.5, and the stiffness against stretching is 66 GPa. A shear thickness vibration's k² is up to 1.1%, with the normal along (x, y, z) = (0.50, 0.50, 0.71). Its motion is along (x, y, z) = (0.71, −0.71, 0.00), with an e of 0.12 C/m² in size and a stiffness at zero field of 20.3 GPa. The static permittivity along that normal is 7.5.", "In a film that its substrate holds in the plane, the transverse coefficient e₃₁,f, which is the charge on its faces for a stretch in the plane, is up to 0.15 C/m² in size, with the film's normal along (x, y, z) = (0.56, 0.00, 0.83). With that normal, e₃₁,f is +0.15 C/m² for a stretch along (x, y, z) = (0.00, 1.00, 0.00), against +0.03 for one across that. Of the +0.15, −0.11 comes from the electrons with the atoms held, and +0.26 from the atoms' shifts. The harvesting figure e₃₁,f²/ε is up to 0.33 GPa, with the normal along (x, y, z) = (0.56, 0.00, 0.83), where the film's relative permittivity is 7.5.", "In size, the largest longitudinal d is 3.4 pC/N, along (x, y, z) = (0.82, 0.00, 0.58). The largest voltage coefficient g of a plate with electrodes on its faces, which is d over the free crystal's permittivity, both along its normal, is 51.3 mV m/N, along (x, y, z) = (0.82, 0.00, 0.58). The largest shear coefficient of any cut is 6.0 pC/N in size, with the field along c, and the shear in the plane normal to the field. The crystal isn't polar, so an equal pressure on all sides gives no polarisation."]}, "run_times": {"this_property": ["r²SCAN DFPT Γ-point phonons, permittivity and Born charges with their ground state (16 atoms, 72 k-points, further k-points of its own for the field's response): 2.0 min on 16 vCPUs (AMD EPYC).", "r²SCAN single point with Berry-phase polarisation, 3 runs (16 atoms, 150 k-points): 44 to 65 s each on 4 vCPUs (AMD EPYC), summing to 2.8 min.", "r²SCAN single point with Berry-phase polarisation, 2 runs (16 atoms, 150 k-points): 22 to 26 s each on 16 vCPUs (AMD EPYC).", "Together these used 56 vCPU-minutes."]}}